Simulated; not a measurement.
{"material": "amorphous SiO₂/largely crystalline HfO₂ with an oxide layer of 75% V and 25% Lu", "family": "dipole layers between amorphous silica and largely crystalline hafnia", "design": {"dopant": "Lu", "codopant": "V", "share": 75}, "added_cations_1e14_per_cm2": {"Lu": 1.81, "V": 5.44}, "method": "Learned potentials made this structure. NEP89 quenched the two films, and PET-MAD relaxed them, and then, with every mass set to 25 u, melted the middle of the stack at 5000 K, held it at 3200 K for 4.5 ps, cooled it to 1400 K in 9 ps and then to 100 K, and relaxed it. r²SCAN at 500 eV (PAW, Γ point, dipole correction) then relaxed it for up to 12 steps, towards 0.12 eV/Å. Atoms tagged 0 stayed where the potentials put them, and those tagged 2 moved as one body. The undoped stacks' and crystalline oxides' values were calculated beforehand in the DFT code, with the same PAW files. A threshold shift is the vacuum step of a blank, which is the same stack with a layer of HfO₂, less this stack's.", "check_against_measurements": "This method missed its check: for six elements, differences between mean shifts were 0.32 V off, where 0.25 was allowed and predicting no change gives 0.44. That supports a large change's direction, and not its size. The other quantities are unchecked. No measured shift was compared for Lu. No measured shift was compared for V.", "limits": "There is no silicon channel, gate metal or fixed charge, and the layer was put at the interface by hand. The potentials have no explicit long-range electrostatics. PET-MAD's energies favour large dipoles more than r²SCAN's do, so it probably exaggerates differences between layers. The slab's free faces can set its gap. The melt's height is fixed by an assumed volume for each oxide, which the added thickness mostly repeats.", "note": "This is one small glass. Its step scatters from glass to glass by 0.6 to 1.2 V, depending on the layer, so only the mean of many is a prediction. A state's shares are as the DFT code divides it among the atoms, and another division would give other shares.", "zero_of_the_shifts": "The blank only adds HfO₂ to HfO₂, which should shift nothing, yet its vacuum step lies 0.26 ± 0.05 V from that of the stack with no layer, for an unknown cause. So the zero of these shifts is unsure by about that much, and those from the blank were mostly more negative than the measured ones. This layer's mean shift is negative from the blank and positive from the stack with no layer, so the calculation doesn't show which way it moves a threshold.", "threshold_shift_of_all_cells_V": {"mean": -0.112, "standard_error": 0.066, "cells": 127, "mean_from_the_stack_with_no_layer": 0.15}, "r2SCAN": {"vacuum_step_hafnia_less_silica_eV": -0.311, "slab_gap_eV": 1.489, "highest_filled_state_shares": {"Si": 0.0, "O": 0.95, "Hf": 0.05, "Lu": 0.0, "V": 0.0}, "lowest_empty_state_shares": {"Si": 0.0, "O": 0.25, "Hf": 0.02, "Lu": 0.0, "V": 0.73}, "threshold_shift_V": -1.081, "largest_force_left_eV_per_angstrom": 0.283, "dopants": {"Lu": {"effective_coordination_number": 5.47, "oxygen_bond_angstrom": 2.233, "share_of_its_oxygens_on_Si": 0.18, "share_of_its_oxygens_on_Hf": 0.73}, "V": {"effective_coordination_number": 4.05, "oxygen_bond_angstrom": 1.749, "share_of_its_oxygens_on_Si": 0.12, "share_of_its_oxygens_on_Hf": 0.75}}, "Si_O_Si_bridges": 46, "oxygens_on_one_Si": 4, "O_O_bonds": 0}, "structure_from_the_learned_potentials": {"cell_angstrom": [10.5, 10.5, 30.0], "elements": "Si O O O O O O O O O Si Si O Si O O O O O Si O O Si Si Si O O Si O O O O O Si Si Si Si O O O Si O Si O O Si O Si O O O O O O O Si Si O O Si O Si Si O O Si O O O O O Si Hf Hf O Hf Hf O O O Hf O Hf O O O O O O O O O O O Hf Hf O O O O O O O O O O O Hf O O O Hf O Hf Hf O Hf O O Hf O Hf Hf O O Hf O O Hf O O Hf Hf O Hf O O O Hf O Hf O O Hf O O Lu V Lu V O O O O O O O V O O O O V O V O V O O O", "tags": "01001000000011111010000110011010001111010101011010101011001001100001111011121212221222222221112211222112122112121211121212221112211121211112122111111111111111111111111111", "positions_angstrom": [[1.001, 0.464, 6.409], [0.448, 8.925, 10.161], [0.733, 9.462, 5.782], [10.414, 1.648, 6.067], [0.323, 5.777, 14.744], [9.079, 9.995, 8.746], [3.467, 5.588, 7.621], [7.79, 6.24, 5.421], [2.524, 7.428, 5.796], [0.857, 7.606, 7.734], [3.625, 1.691, 6.872], [9.263, 5.832, 6.004], [9.29, 2.086, 12.584], [4.47, 10.003, 12.041], [6.584, 2.977, 12.398], [8.647, 4.551, 12.121], [6.846, 6.509, 11.788], [1.061, 4.887, 7.97], [8.948, 4.629, 15.985], [0.24, 6.236, 8.364], [2.949, 3.075, 7.359], [9.174, 3.035, 8.1], [0.988, 7.881, 6.131], [8.136, 5.749, 11.144], [2.548, 3.774, 11.432], [4.939, 6.402, 5.473], [7.831, 2.153, 6.043], [0.222, 1.586, 11.915], [0.61, 6.321, 9.926], [4.55, 7.909, 7.553], [5.171, 2.049, 10.199], [6.599, 3.22, 8.1], [0.977, 0.293, 8.015], [2.572, 4.368, 8.233], [8.128, 3.022, 11.918], [0.076, 10.272, 9.309], [0.155, 7.521, 10.918], [7.304, 9.016, 10.604], [10.41, 6.859, 5.411], [5.267, 8.603, 12.242], [3.802, 6.824, 6.588], [8.069, 2.465, 10.385], [9.294, 2.764, 6.477], [7.893, 4.928, 9.734], [5.089, 1.95, 6.205], [6.239, 7.88, 11.157], [2.767, 4.085, 9.842], [7.906, 3.385, 9.078], [1.337, 2.714, 11.672], [3.947, 0.714, 8.106], [5.258, 0.832, 12.529], [9.305, 6.053, 7.628], [0.039, 0.897, 10.476], [6.349, 5.993, 7.583], [2.771, 6.861, 14.212], [5.229, 2.291, 11.813], [7.565, 9.588, 9.077], [6.233, 4.165, 5.646], [8.571, 1.213, 16.773], [6.339, 5.727, 5.976], [6.504, 0.295, 8.851], [4.986, 0.663, 9.352], [2.083, 0.208, 13.97], [2.498, 0.951, 5.961], [7.126, 8.416, 8.058], [6.422, 2.822, 6.514], [9.533, 4.225, 5.751], [9.114, 7.045, 11.085], [5.493, 7.297, 9.841], [3.914, 3.187, 12.106], [4.3, 10.123, 10.416], [5.906, 7.376, 8.288], [1.664, 0.013, 20.218], [8.798, 1.734, 20.555], [3.532, 10.119, 20.883], [8.805, 6.985, 24.16], [5.458, 0.076, 20.212], [1.802, 8.239, 22.576], [2.444, 6.57, 19.756], [1.805, 0.264, 22.771], [3.554, 9.651, 23.06], [5.304, 8.239, 22.578], [2.205, 2.24, 16.956], [0.058, 5.835, 24.584], [3.554, 3.028, 24.531], [8.805, 5.512, 22.774], [0.054, 8.275, 24.533], [5.303, 2.988, 22.574], [7.05, 3.027, 24.53], [7.054, 8.277, 24.535], [3.556, 0.588, 24.584], [5.157, 5.268, 19.694], [1.969, 4.201, 15.973], [6.038, 9.747, 16.07], [3.555, 4.4, 23.06], [0.054, 9.65, 23.062], [0.877, 7.512, 12.358], [9.354, 8.326, 18.398], [0.055, 3.026, 24.529], [7.054, 0.588, 24.589], [1.805, 2.99, 22.575], [3.976, 0.758, 17.149], [0.022, 4.321, 20.879], [3.555, 5.837, 24.587], [0.339, 1.542, 20.86], [8.804, 8.239, 22.578], [5.306, 0.264, 22.77], [8.759, 8.592, 20.423], [7.017, 9.502, 20.987], [5.303, 5.514, 22.771], [0.096, 2.845, 16.623], [7.054, 9.65, 23.064], [8.707, 0.078, 19.368], [1.806, 6.984, 24.158], [7.997, 9.868, 17.478], [7.43, 6.985, 20.144], [5.462, 3.319, 20.467], [8.804, 0.263, 22.775], [8.982, 3.142, 19.14], [5.305, 1.735, 24.158], [7.846, 5.42, 18.171], [8.804, 1.735, 24.16], [5.304, 6.985, 24.16], [7.053, 5.838, 24.584], [3.445, 4.004, 20.906], [0.779, 7.348, 18.894], [1.748, 9.15, 18.708], [0.055, 0.587, 24.585], [1.806, 1.736, 24.158], [9.997, 6.811, 20.308], [0.108, 9.401, 20.92], [8.721, 5.207, 20.023], [7.053, 4.401, 23.059], [1.929, 1.662, 18.982], [0.056, 4.4, 23.059], [4.556, 1.806, 19.575], [6.204, 0.418, 18.224], [1.056, 0.336, 16.95], [6.148, 6.805, 18.626], [1.807, 5.514, 22.768], [8.188, 3.228, 17.242], [3.55, 8.278, 24.53], [8.804, 2.989, 22.576], [1.596, 3.198, 20.396], [3.095, 10.068, 12.892], [0.16, 5.677, 17.671], [10.077, 0.56, 15.429], [5.376, 2.202, 17.494], [8.994, 6.964, 16.63], [1.786, 9.214, 16.715], [6.436, 2.486, 16.219], [0.853, 7.823, 16.77], [7.159, 7.799, 17.213], [4.143, 6.216, 17.752], [4.053, 3.178, 17.12], [6.427, 3.192, 18.53], [2.094, 5.046, 12.325], [3.447, 5.397, 19.037], [2.24, 4.164, 18.633], [5.202, 8.766, 18.78], [7.237, 4.301, 20.99], [1.446, 9.526, 14.9], [1.525, 6.262, 13.482], [2.349, 1.467, 14.938], [0.38, 4.627, 16.224], [9.081, 9.274, 15.88], [4.902, 9.753, 17.226], [0.673, 0.607, 13.152], [6.787, 1.617, 20.809], [3.444, 8.804, 16.603]]}, "structure_after_r2SCAN": {"cell_angstrom": [10.5, 10.5, 30.0], "elements": "Si O O O O O O O O O Si Si O Si O O O O O Si O O Si Si Si O O Si O O O O O Si Si Si Si O O O Si O Si O O Si O Si O O O O O O O Si Si O O Si O Si Si O O Si O O O O O Si Hf Hf O Hf Hf O O O Hf O Hf O O O O O O O O O O O Hf Hf O O O O O O O O O O O Hf O O O Hf O Hf Hf O Hf O O Hf O Hf Hf O O Hf O O Hf O O Hf Hf O Hf O O O Hf O Hf O O Hf O O Lu V Lu V O O O O O O O V O O O O V O V O V O O O", "tags": "01001000000011111010000110011010001111010101011010101011001001100001111011121212221222222221112211222112122112121211121212221112211121211112122111111111111111111111111111", "positions_angstrom": [[1.001, 0.464, 6.409], [0.429, 8.946, 10.174], [0.733, 9.462, 5.782], [10.414, 1.648, 6.067], [0.23, 5.634, 14.492], [9.079, 9.995, 8.746], [3.467, 5.588, 7.621], [7.79, 6.24, 5.421], [2.524, 7.428, 5.796], [0.857, 7.606, 7.734], [3.625, 1.691, 6.872], [9.263, 5.832, 6.004], [9.364, 2.058, 12.53], [4.496, 9.912, 11.96], [6.622, 2.851, 12.434], [8.64, 4.506, 12.122], [6.876, 6.472, 11.791], [1.061, 4.887, 7.97], [9.083, 3.956, 15.422], [0.24, 6.236, 8.364], [2.949, 3.075, 7.359], [9.174, 3.035, 8.1], [0.988, 7.881, 6.131], [8.164, 5.715, 11.15], [2.585, 3.702, 11.404], [4.939, 6.402, 5.473], [7.831, 2.153, 6.043], [0.256, 1.518, 11.834], [0.614, 6.338, 9.913], [4.55, 7.909, 7.553], [5.162, 2.008, 10.224], [6.599, 3.22, 8.1], [0.977, 0.293, 8.015], [2.572, 4.368, 8.233], [8.151, 2.968, 11.924], [0.073, 10.268, 9.286], [0.168, 7.526, 10.918], [7.343, 8.992, 10.595], [10.41, 6.859, 5.411], [5.345, 8.568, 12.24], [3.802, 6.824, 6.588], [8.047, 2.456, 10.376], [9.294, 2.764, 6.477], [7.921, 4.924, 9.726], [5.089, 1.95, 6.205], [6.293, 7.843, 11.152], [2.786, 4.018, 9.814], [7.906, 3.385, 9.078], [1.476, 2.542, 11.681], [3.947, 0.714, 8.106], [5.154, 0.776, 12.535], [9.305, 6.053, 7.628], [0.014, 0.972, 10.351], [6.349, 5.993, 7.583], [2.786, 6.618, 14.139], [5.229, 2.244, 11.841], [7.565, 9.588, 9.077], [6.233, 4.165, 5.646], [8.528, 0.721, 16.39], [6.339, 5.727, 5.976], [6.504, 0.295, 8.851], [4.995, 0.652, 9.34], [2.024, -0.118, 13.701], [2.498, 0.951, 5.961], [7.126, 8.416, 8.058], [6.422, 2.822, 6.514], [9.533, 4.225, 5.751], [9.136, 7.014, 11.108], [5.529, 7.267, 9.843], [3.978, 3.233, 12.105], [4.384, 10.033, 10.342], [5.906, 7.376, 8.288], [1.716, -0.525, 19.86], [8.829, 1.202, 20.124], [3.599, 9.504, 20.411], [8.832, 6.38, 23.666], [5.507, -0.466, 19.785], [1.828, 7.634, 22.082], [2.572, 5.879, 18.838], [1.831, -0.341, 22.277], [3.58, 9.046, 22.566], [5.33, 7.634, 22.084], [2.272, 1.807, 16.699], [0.084, 5.23, 24.09], [3.58, 2.423, 24.037], [8.831, 4.907, 22.28], [0.081, 7.67, 24.039], [5.329, 2.383, 22.081], [7.076, 2.422, 24.036], [7.08, 7.672, 24.042], [3.582, -0.017, 24.09], [5.122, 4.635, 18.933], [1.881, 3.786, 15.364], [6.115, 9.192, 15.59], [3.581, 3.795, 22.566], [0.081, 9.044, 22.568], [0.915, 7.508, 12.332], [9.432, 7.833, 17.926], [0.081, 2.421, 24.035], [7.08, -0.018, 24.095], [1.831, 2.384, 22.081], [4.07, 0.402, 16.643], [0.02, 3.755, 20.397], [3.581, 5.232, 24.093], [0.354, 1.0, 20.376], [8.83, 7.634, 22.084], [5.332, -0.342, 22.276], [8.79, 8.022, 19.936], [7.039, 8.897, 20.49], [5.33, 4.909, 22.277], [0.165, 2.324, 16.393], [7.08, 9.045, 22.57], [8.706, -0.471, 18.931], [1.832, 6.379, 23.664], [8.036, 9.343, 17.054], [7.48, 6.42, 19.505], [5.46, 2.762, 19.998], [8.83, -0.342, 22.281], [9.006, 2.588, 18.674], [5.331, 1.13, 23.664], [7.78, 4.715, 17.633], [8.83, 1.13, 23.666], [5.33, 6.38, 23.666], [7.079, 5.233, 24.09], [3.482, 3.404, 20.431], [0.835, 6.813, 18.479], [1.825, 8.632, 18.315], [0.081, -0.018, 24.091], [1.832, 1.131, 23.664], [10.027, 6.245, 19.847], [0.139, 8.826, 20.433], [8.755, 4.638, 19.503], [7.079, 3.796, 22.566], [2.086, 1.084, 18.645], [0.082, 3.795, 22.565], [4.592, 1.224, 19.146], [6.219, -0.095, 17.758], [1.095, -0.095, 16.683], [6.301, 6.177, 17.935], [1.833, 4.909, 22.274], [8.17, 2.734, 16.81], [3.577, 7.673, 24.036], [8.83, 2.384, 22.082], [1.636, 2.686, 19.906], [3.045, 9.818, 12.618], [0.062, 5.215, 17.283], [10.148, 0.234, 15.146], [5.392, 1.704, 17.035], [9.28, 6.689, 15.966], [1.809, 8.803, 16.405], [6.402, 2.042, 15.743], [0.972, 7.338, 16.381], [7.332, 7.224, 16.615], [4.307, 5.637, 16.87], [4.11, 2.884, 16.902], [6.49, 2.533, 18.113], [1.997, 4.982, 12.17], [3.596, 4.721, 18.053], [2.068, 3.53, 18.025], [5.312, 8.191, 18.145], [7.242, 3.775, 20.475], [1.406, 9.18, 14.587], [1.494, 6.157, 13.384], [2.291, 1.127, 14.663], [0.35, 4.069, 15.926], [9.211, 8.868, 15.464], [4.989, 9.275, 16.749], [0.621, 0.337, 12.895], [6.818, 1.056, 20.367], [3.468, 8.485, 16.15]]}, "run_times": ["melt and quench of 2 cells with the learned potential PET-MAD, 64 runs (170 atoms): 2,165 to 5,495 s each on 4 vCPUs (AMD EPYC, Intel Xeon).", "r²SCAN relaxation, 128 runs (170 atoms): 115 to 897 s each on 16 vCPUs (AMD EPYC, Intel Xeon).", "HSE06 single point, 4 runs (170 atoms): 672 to 1,406 s each on 16 vCPUs (AMD EPYC, Intel Xeon)."]}